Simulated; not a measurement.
{"material": "Pm-3m YMg(111) on P6₃/mmc C(0001)", "family": "joints between two conductors", "design": {"substrate": "C P6_3/mmc", "film": "YMg", "fit": 1}, "method": "One abrupt interface between two stoichiometric slabs in vacuum, at 0 K, with the film strained to the substrate. Indices are on the axes of each space group's standard setting. Each crystal was relaxed beforehand in r²SCAN+rVV10 in VASP. The learned potential PET-MAD ranked its faces and endings, and with D3 chose the arrangement, and but for magnetic metals and some other magnets set the film's thinning and inner displacements and each slab's far face, which DFT holds as they are. r²SCAN+rVV10 in our DFT code (PAW, 480 eV, dipole correction) relaxed up to 6 Å on each side of the interface, and the same atoms of each slab alone, for up to three pairs of endings. The values are those of the pair with the highest work of separation less the cost of its two cuts, which is the potential's less what the bare slabs gain in DFT.", "check_against_measurements": {"summary": "The works were compared with published values for 30 pairs. The 6 pairs of solid elements, whose values rest on estimated surface energies, were 0.27 J/m² off (root mean square), but the 24 of a metal on a carbide, nitride or boride, mostly measured as liquid drops and then raised by 28% (the median by which the solid metals' calculated surface energies exceed their liquids' measured surface tensions), were 1.3 J/m² too high on average, and their differences hardly beat predicting none (1.15 against 1.26 J/m²). The work functions of 41 faces, nearly all of elements, were 0.31 eV off, and 0.11 eV too low on average. Works between other compounds, and the distance, are unchecked. About a fifth of the library was added after this comparison: most of its magnets, ordered alloys and semimetals, every crystal of over 24 atoms, and those with Pr, Nd or a noble gas.", "properties": {"work of separation": {"bar": "missed, with an error in a change of 1.18 J/m², against a bar of 0.45 and 1.44 for predicting no change", "least_change_taken_as_resolved": "1.45 J/m²"}, "contact potential": {"bar": "missed, with an error in a change of 0.41 eV, against a bar of 0.30 and 0.82 for predicting no change", "least_change_taken_as_resolved": "0.45 eV"}}}, "warnings": ["Nothing tests how far the two crystals would react in time, or whether this interface could be grown. Other faces, endings or oxygen contents can give very different values."], "caution": "Some of these results are doubtful; see the notes after them.", "substrate": {"formula": "C", "space_group": "P6_3/mmc", "lattice_lengths_A": [2.456, 2.456, 6.64], "face": "(0001)", "cells_in_the_ending": 1, "outer_planes_before_relaxing": "C₂, C₂ at 3.3 Å", "bare_work_function_eV": 4.3}, "film": {"formula": "YMg", "space_group": "Pm-3m", "lattice_lengths_A": [3.802, 3.802, 3.802], "face": "(111)", "cells_in_the_ending": 1, "outer_planes_before_relaxing": "Y, Mg at 1.1 Å, Y at 2.2 Å", "on_the_relaxed_bare_face": "each element's outermost atom lies at a depth of 0.0 Å for Y and 1.0 Å for Mg", "note": "The lattice lengths are the unstrained crystal's, and the bare levels the strained film's.", "bare_work_function_eV": 2.77}, "fit": "4 cells of YMg(111) on 19 of C(0001), with [1-10] along [7-810], in 99.3 Å² and 200 atoms; the film is strained by −0.5% and −0.5% in the plane and +0.3% along its normal", "values": {"work_of_separation_J_per_m2": 1.03, "shortest_distance_across_A": 2.56, "contact_potential_eV": -1.53}, "standard_errors": {"contact_potential_eV": 0.14}, "definitions": {"work_of_separation_J_per_m2": "The energy to part the interface into two relaxed slabs, with the film still strained.", "shortest_distance_across_A": "The shortest distance between an atom of the substrate and one of the film.", "contact_potential_eV": "The film's work function less the substrate's, on the bare faces that join.", "standard_errors": "Rough allowances for tied endings, a field in a slab, charge in r²SCAN's bands or a semimetal's gap on the k-mesh. They aren't statistical, and leave out the method's own error."}, "search": ["the learned potential PET-MAD, with D3's dispersion, relaxed 32 placings of 2 pairs of endings, and has a work of separation of 0.73 J/m² for this one", "C ends, before relaxing and in one cell of its face, in C₂, C₂ at 3.3 Å", "YMg ends, before relaxing and in one cell of its face, in Y, Mg at 1.1 Å, Y at 2.2 Å"], "other_endings": ["in the same DFT with YMg ending in Mg, Y at 1.1 Å, Mg at 2.2 Å, which ranks 0.37 J/m² behind: contact potential −0.77 eV and work of separation 0.65 J/m², with a bare work function of 3.52 eV for YMg and Mg–C nearest across (its joined cell's furthest atom, of Y, moved 0.79 Å)"], "bonding": "shortest distance across 2.56 Å (Y–C, the film's atom first); contacts within 1.17 times their covalent radii and 0.7 Å of both atoms' shortest: Y–C 24.2 per nm² at 2.56–2.83 Å", "structure": {"cell_A": [[-1.228, -10.635, 0.0], [8.596, -6.381, 0.0], [0.0, 0.0, 38.4]], "symbols": "C C C C C C C C C C C C C C C C C C C C C C C C C C C C C C C C C C C C C C C C C C C C C C C C C C C C C C C C C C C C C C C C C C C C C C C C C C C C C C C C C C C C C C C C C C C C C C C C C C C C C C C C C C C C C C C C C C C C C C C C C C C C C C C C C C C C C C C C C C C C C C C C C C C C C C C C Mg Y Mg Y Mg Y Mg Y Mg Y Mg Y Mg Y Mg Y Mg Y Mg Y Mg Y Mg Y Mg Y Mg Y Mg Y Mg Y Mg Y Mg Y Mg Y Mg Y Mg Y Mg Y Mg Y Mg Y", "substrate_atoms": 152, "positions_from_the_learned_potential_A": [[2.44, -12.77, 6.89], [2.44, -11.35, 6.89], [2.45, -12.76, 10.4], [3.68, -12.06, 10.4], [2.44, -12.71, 13.88], [2.44, -11.29, 13.88], [2.42, -12.71, 17.3], [3.66, -12.0, 17.21], [1.21, -10.64, 6.89], [1.21, -9.22, 6.89], [1.22, -10.64, 10.4], [2.45, -9.93, 10.4], [1.21, -10.58, 13.89], [1.22, -9.17, 13.89], [1.21, -10.58, 17.45], [2.43, -9.86, 17.36], [-0.02, -8.51, 6.89], [-0.02, -7.09, 6.89], [-0.01, -8.51, 10.4], [1.22, -7.8, 10.4], [-0.01, -8.46, 13.89], [-0.01, -7.04, 13.88], [-0.03, -8.44, 17.29], [1.2, -7.73, 17.29], [6.12, -14.89, 6.89], [6.12, -13.48, 6.89], [6.13, -14.89, 10.4], [7.36, -14.18, 10.4], [6.13, -14.84, 13.87], [6.13, -13.42, 13.88], [6.1, -14.83, 17.25], [7.33, -14.11, 17.2], [4.89, -12.77, 6.89], [4.89, -11.35, 6.89], [4.91, -12.76, 10.4], [6.13, -12.06, 10.4], [4.9, -12.71, 13.87], [4.9, -11.29, 13.88], [4.89, -12.71, 17.18], [6.11, -12.0, 17.16], [3.66, -10.64, 6.89], [3.66, -9.22, 6.89], [3.68, -10.64, 10.4], [4.91, -9.93, 10.4], [3.67, -10.58, 13.87], [3.67, -9.17, 13.88], [3.66, -10.57, 17.26], [4.89, -9.86, 17.21], [2.44, -8.51, 6.89], [2.44, -7.09, 6.89], [2.45, -8.51, 10.4], [3.68, -7.8, 10.4], [2.44, -8.46, 13.89], [2.44, -7.04, 13.88], [2.42, -8.44, 17.32], [3.66, -7.74, 17.25], [1.21, -6.39, 6.89], [1.21, -4.97, 6.89], [1.22, -6.38, 10.4], [2.45, -5.67, 10.4], [1.22, -6.33, 13.87], [1.21, -4.92, 13.88], [1.19, -6.32, 17.24], [2.42, -5.62, 17.24], [-0.02, -4.26, 6.89], [-0.02, -2.84, 6.89], [-0.01, -4.26, 10.4], [1.22, -3.55, 10.4], [-0.01, -4.21, 13.88], [-0.01, -2.79, 13.88], [-0.03, -4.2, 17.26], [1.2, -3.49, 17.36], [7.35, -12.77, 6.89], [7.35, -11.35, 6.89], [7.36, -12.76, 10.4], [-0.01, -5.67, 10.4], [7.36, -12.71, 13.87], [7.36, -11.29, 13.87], [7.34, -12.7, 17.18], [-0.03, -5.61, 17.21], [6.12, -10.64, 6.89], [6.12, -9.22, 6.89], [6.13, -10.64, 10.4], [7.36, -9.93, 10.4], [6.13, -10.59, 13.87], [6.13, -9.17, 13.88], [6.1, -10.58, 17.19], [7.33, -9.87, 17.21], [4.89, -8.51, 6.89], [4.89, -7.09, 6.89], [4.91, -8.51, 10.4], [6.13, -7.8, 10.4], [4.9, -8.46, 13.88], [4.9, -7.04, 13.88], [4.89, -8.45, 17.24], [6.11, -7.74, 17.29], [3.66, -6.39, 6.89], [3.66, -4.97, 6.89], [3.68, -6.38, 10.4], [4.91, -5.67, 10.4], [3.67, -6.33, 13.87], [3.67, -4.91, 13.88], [3.66, -6.32, 17.14], [4.88, -5.61, 17.25], [2.44, -4.26, 6.89], [2.44, -2.84, 6.89], [2.45, -4.26, 10.4], [3.68, -3.55, 10.4], [2.44, -4.21, 13.88], [2.44, -2.79, 13.89], [2.43, -4.2, 17.32], [3.65, -3.49, 17.29], [1.21, -2.13, 6.89], [-0.02, -11.35, 6.89], [1.22, -2.13, 10.4], [1.22, -12.06, 10.4], [1.22, -2.08, 13.9], [-0.01, -11.29, 13.89], [1.2, -2.07, 17.45], [1.2, -11.99, 17.43], [8.58, -6.39, 6.89], [7.35, -15.6, 6.89], [8.59, -6.38, 10.4], [-0.01, -9.93, 10.4], [7.35, -16.97, 13.89], [7.36, -15.55, 13.88], [7.34, -16.95, 17.44], [-0.03, -9.86, 17.42], [7.35, -8.51, 6.89], [7.35, -7.09, 6.89], [7.36, -8.51, 10.4], [-0.01, -1.42, 10.4], [7.36, -8.46, 13.88], [7.35, -7.04, 13.89], [7.34, -8.44, 17.29], [-0.03, -1.36, 17.44], [6.12, -6.39, 6.89], [6.12, -4.97, 6.89], [6.13, -6.38, 10.4], [7.36, -5.67, 10.4], [6.13, -6.33, 13.88], [6.13, -4.91, 13.88], [6.11, -6.32, 17.32], [7.34, -5.61, 17.35], [4.89, -4.26, 6.89], [3.66, -13.48, 6.89], [4.91, -4.26, 10.4], [4.91, -14.18, 10.4], [4.9, -4.21, 13.88], [3.67, -13.42, 13.88], [4.88, -4.18, 17.24], [4.88, -14.12, 17.21], [-0.05, -11.28, 31.51], [1.8, -8.8, 30.46], [7.32, -14.83, 29.7], [-0.04, -11.28, 28.46], [1.8, -8.79, 27.28], [7.33, -14.82, 26.27], [-0.04, -11.27, 25.17], [1.81, -8.79, 24.09], [7.35, -14.84, 22.95], [-0.04, -11.28, 21.93], [1.77, -8.75, 20.94], [7.34, -15.13, 19.63], [0.57, -5.96, 31.51], [2.41, -3.48, 30.46], [7.94, -9.51, 29.7], [0.57, -5.96, 28.46], [2.41, -3.48, 27.28], [7.94, -9.5, 26.27], [0.57, -5.96, 25.17], [2.42, -3.49, 24.09], [7.94, -9.48, 22.95], [0.51, -5.94, 21.83], [2.48, -3.48, 20.94], [8.19, -9.35, 19.64], [4.87, -9.15, 31.51], [6.71, -6.67, 30.46], [3.64, -6.32, 29.7], [4.87, -9.15, 28.46], [6.71, -6.67, 27.28], [3.64, -6.31, 26.27], [4.87, -9.15, 25.17], [6.7, -6.66, 24.09], [3.65, -6.32, 22.9], [4.88, -9.22, 21.83], [6.67, -6.72, 20.94], [3.63, -6.31, 19.67], [4.25, -14.47, 31.51], [6.09, -11.99, 30.46], [3.02, -11.64, 29.7], [4.26, -14.47, 28.46], [6.1, -11.98, 27.28], [3.03, -11.63, 26.27], [4.26, -14.46, 25.17], [6.1, -11.99, 24.01], [3.01, -11.65, 22.95], [4.31, -14.43, 21.83], [6.1, -11.99, 20.6], [2.77, -11.5, 19.64]], "relaxed_positions_A": [[2.44, -12.77, 6.89], [2.44, -11.35, 6.89], [2.45, -12.76, 10.4], [3.68, -12.06, 10.4], [2.43, -12.67, 13.75], [2.43, -11.26, 13.76], [2.52, -12.71, 17.08], [3.76, -12.0, 17.08], [1.21, -10.64, 6.89], [1.21, -9.22, 6.89], [1.22, -10.64, 10.4], [2.45, -9.93, 10.4], [1.2, -10.54, 13.76], [1.2, -9.13, 13.76], [1.3, -10.58, 17.16], [2.53, -9.88, 17.13], [-0.02, -8.51, 6.89], [-0.02, -7.09, 6.89], [-0.01, -8.51, 10.4], [1.22, -7.8, 10.4], [-0.03, -8.42, 13.76], [-0.03, -7.0, 13.76], [0.07, -8.45, 17.13], [1.3, -7.74, 17.12], [6.12, -14.89, 6.89], [6.12, -13.48, 6.89], [6.13, -14.89, 10.4], [7.36, -14.18, 10.4], [6.11, -14.8, 13.75], [6.11, -13.38, 13.75], [6.2, -14.83, 17.09], [7.43, -14.12, 17.1], [4.89, -12.77, 6.89], [4.89, -11.35, 6.89], [4.91, -12.76, 10.4], [6.13, -12.06, 10.4], [4.88, -12.67, 13.75], [4.88, -11.26, 13.75], [4.98, -12.71, 17.07], [6.2, -12.0, 17.06], [3.66, -10.64, 6.89], [3.66, -9.22, 6.89], [3.68, -10.64, 10.4], [4.91, -9.93, 10.4], [3.65, -10.55, 13.75], [3.66, -9.13, 13.75], [3.76, -10.58, 17.08], [4.98, -9.87, 17.06], [2.44, -8.51, 6.89], [2.44, -7.09, 6.89], [2.45, -8.51, 10.4], [3.68, -7.8, 10.4], [2.43, -8.42, 13.75], [2.43, -7.0, 13.75], [2.53, -8.45, 17.1], [3.76, -7.74, 17.02], [1.21, -6.39, 6.89], [1.21, -4.97, 6.89], [1.22, -6.38, 10.4], [2.45, -5.67, 10.4], [1.2, -6.29, 13.75], [1.2, -4.87, 13.75], [1.3, -6.32, 17.07], [2.53, -5.61, 17.02], [-0.02, -4.26, 6.89], [-0.02, -2.84, 6.89], [-0.01, -4.26, 10.4], [1.22, -3.55, 10.4], [-0.03, -4.16, 13.75], [-0.03, -2.75, 13.75], [0.06, -4.21, 17.05], [1.29, -3.49, 17.08], [7.35, -12.77, 6.89], [7.35, -11.35, 6.89], [7.36, -12.76, 10.4], [-0.01, -5.67, 10.4], [7.34, -12.67, 13.76], [7.34, -11.25, 13.75], [7.43, -12.7, 17.09], [0.06, -5.62, 17.1], [6.12, -10.64, 6.89], [6.12, -9.22, 6.89], [6.13, -10.64, 10.4], [7.36, -9.93, 10.4], [6.11, -10.54, 13.75], [6.11, -9.13, 13.74], [6.2, -10.58, 17.05], [7.43, -9.87, 17.03], [4.89, -8.51, 6.89], [4.89, -7.09, 6.89], [4.91, -8.51, 10.4], [6.13, -7.8, 10.4], [4.88, -8.42, 13.74], [4.89, -7.0, 13.74], [4.99, -8.46, 17.04], [6.2, -7.74, 17.04], [3.66, -6.39, 6.89], [3.66, -4.97, 6.89], [3.68, -6.38, 10.4], [4.91, -5.67, 10.4], [3.66, -6.29, 13.74], [3.66, -4.87, 13.74], [3.76, -6.32, 16.99], [4.99, -5.61, 17.02], [2.44, -4.26, 6.89], [2.44, -2.84, 6.89], [2.45, -4.26, 10.4], [3.68, -3.55, 10.4], [2.43, -4.16, 13.75], [2.43, -2.75, 13.76], [2.53, -4.2, 17.08], [3.76, -3.5, 17.06], [1.21, -2.13, 6.89], [-0.02, -11.35, 6.89], [1.22, -2.13, 10.4], [1.22, -12.06, 10.4], [1.2, -2.04, 13.76], [-0.03, -11.25, 13.77], [1.29, -2.08, 17.14], [1.29, -12.0, 17.13], [8.58, -6.39, 6.89], [7.35, -15.6, 6.89], [8.59, -6.38, 10.4], [-0.01, -9.93, 10.4], [7.34, -16.92, 13.76], [7.34, -15.51, 13.76], [7.43, -16.96, 17.15], [0.06, -9.87, 17.16], [7.35, -8.51, 6.89], [7.35, -7.09, 6.89], [7.36, -8.51, 10.4], [-0.01, -1.42, 10.4], [7.34, -8.42, 13.75], [7.34, -7.0, 13.75], [7.43, -8.45, 17.05], [0.06, -1.37, 17.13], [6.12, -6.39, 6.89], [6.12, -4.97, 6.89], [6.13, -6.38, 10.4], [7.36, -5.67, 10.4], [6.11, -6.29, 13.74], [6.11, -4.87, 13.74], [6.21, -6.33, 17.05], [7.43, -5.62, 17.1], [4.89, -4.26, 6.89], [3.66, -13.48, 6.89], [4.91, -4.26, 10.4], [4.91, -14.18, 10.4], [4.88, -4.16, 13.74], [3.66, -13.38, 13.75], [4.98, -4.2, 17.05], [4.98, -14.13, 17.07], [-0.16, -11.41, 31.39], [1.68, -8.93, 30.35], [7.2, -14.95, 29.58], [-0.16, -11.41, 28.34], [1.68, -8.92, 27.16], [7.21, -14.95, 26.16], [-0.16, -11.4, 25.06], [1.72, -8.91, 24.07], [7.29, -14.97, 22.83], [-0.21, -11.5, 21.85], [1.56, -8.96, 21.06], [7.5, -15.38, 19.41], [0.45, -6.09, 31.39], [2.29, -3.61, 30.35], [7.82, -9.64, 29.58], [0.45, -6.09, 28.34], [2.29, -3.6, 27.16], [7.82, -9.63, 26.16], [0.46, -6.08, 25.06], [2.29, -3.63, 23.98], [7.77, -9.64, 22.79], [0.37, -6.02, 21.76], [2.46, -3.69, 20.81], [8.42, -9.3, 19.35], [4.75, -9.28, 31.39], [6.59, -6.8, 30.35], [3.52, -6.45, 29.58], [4.75, -9.28, 28.34], [6.59, -6.79, 27.16], [3.53, -6.44, 26.16], [4.75, -9.27, 25.06], [6.57, -6.78, 23.96], [3.51, -6.42, 22.7], [4.73, -9.32, 21.74], [6.51, -6.84, 20.7], [2.85, -6.86, 19.32], [4.13, -14.6, 31.39], [5.98, -12.12, 30.35], [2.91, -11.76, 29.58], [4.14, -14.6, 28.34], [5.98, -12.11, 27.16], [2.91, -11.76, 26.16], [4.14, -14.59, 25.06], [5.98, -12.13, 23.95], [2.9, -11.77, 22.81], [4.29, -14.56, 21.77], [5.98, -12.07, 20.57], [2.51, -11.41, 19.39]], "largest_force_eV_per_A": 0.142}, "notes_on_the_results": {"warnings": ["C has few states at its Fermi level, which its faces, strain or doping can therefore move, and it's calculated without spin–orbit coupling. On this k-mesh its slab shows a gap of 0.27 eV, within which that level is unsure, and the standard errors allow half of it."]}, "run_times": ["structure search with the learned potential PET-MAD and D3 (200 atoms): 1,386 s on 16 vCPUs (AMD EPYC).", "r²SCAN+rVV10 relaxation of a slab in our DFT code, 6 runs (48 to 200 atoms): 27 to 1,417 s each on 16 vCPUs (AMD EPYC, Intel Xeon).", "r²SCAN+rVV10 single point of a slab in our DFT code, 2 runs (200 atoms): 215 to 386 s each on 60 vCPUs (AMD EPYC, Intel Xeon).", "r²SCAN+rVV10 single point of a slab in our DFT code, 3 runs (48 to 152 atoms): 140 to 267 s each on 16 vCPUs (AMD EPYC)."]}